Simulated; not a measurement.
{"material": "ZnO with Li on 4.17% of the cation sites and B on 4.17% of the cation sites, stress-free", "series": ["ZnO with 2 Li on cation sites and 2 X on cation sites, in a cell of 48 formula units, stress-free: the element X changes", "ZnO with n Li on cation sites and n B on cation sites, in a cell of 48 formula units, stress-free: the number n changes"], "method": "Plane-wave PAW DFT in our DFT code, with static nuclei, in a neutral periodic cell of 48 formula units, Zn44Li2B2O48. Structures were searched with the learned potential PET-MAD, which also proposed the steps, and relaxed on r²SCAN+rVV10's forces at the k-point (¼, ¼, ¼). Values in r²SCAN, PBEsol and LDA are each relaxed again in that functional, on its own lattice, and HSE06's are single points on the r²SCAN+rVV10 structures. Energies, gaps and charges are taken on four k-points that include Γ, after a search for lower electronic states, which also tries spin in the main method, and in the others if the gap is narrow. A gap is between the last filled and the first empty level there, a defect's included. The smooth cutoff is centred at 570 eV, or 510 eV in HSE06. The cell's size and c/a are free, and it keeps its hexagonal shape. The cations are in one fixed quasi-random arrangement. Coordinations are Hoppe's effective ones, with their weighted bond lengths. The dopants' and vacancies' sites aren't searched again in the reversed state, so it can differ in energy. Uniform reversal is a climbing elastic band on which the columns of atoms along c are held in step. The atoms are otherwise free. A barrier is its top over the starting state. That top wasn't tested for a second unstable direction, so a lower way may lie beside it. The polarisation is half the charge that a reversal moves along c, by Berry phases. Those phases, and the images' and the reversed state's energies, are at (¼, ¼, ¼). The steepest slope is the field along c at which the band's own path would run downhill throughout. Nothing is relaxed in a field, so it only estimates the intrinsic coercive field. Real films switch by nuclei and moving walls, at lower fields. The free path holds no atoms, and its barrier depends on the cell's size. It was searched with PET-MAD, on which its way between the saddles rests. The other methods have only the saddle that is highest in the main one.", "known_errors": ["The checks against measurements give mean differences, for r²SCAN+rVV10 unless another method is named. Our marks were set beforehand. A value's is in brackets, and changes between compositions or stresses have to be within 50% of their size, with 80% going the right way.", "The polarisation, against the remanent one of AlScN, AlBN, AlYN, AlGdN, GaScN and ZnMgO films: 7% off on 15 values (mark 10%); the changes are 37% off; 6 of 6 go the right way. This met our marks.", "The steepest slope of a uniform reversal's energy against its polarisation, in stress-free cells, against alloy films' coercive fields: 4.0 times as large on 9 values (mark 50%). This missed our marks. In clamped AlScN it's 6 times. Films switch by nuclei and moving walls.", "That slope's relative changes, against those of coercive fields: the changes are 39% off; 12 of 14 go the right way. This met our marks.", "Barriers have no measured values. Other dopants weren't checked, nor the effects of vacancies.", "VASP's r²SCAN+rVV10 differs by 1% on 6 barriers (of 228 meV per formula unit on average).", "In undoped crystals, on 24 barriers (of 409 meV per formula unit on average), the differences from the RPA are 3% for r²SCAN+rVV10, 4% for r²SCAN, 8% for PBEsol, 4% for LDA and 2% for HSE06.", "The free path is searched twice, the second time harder, and the lower sound one is kept. ", "Our DFT code warns that the Berry phases' mesh is coarse, but 2×2×4 k-points changed 7 polarisations by 0.2% at most.", "Another quasi-random arrangement of the dopants changed 12 uniform barriers by 4% on average, and 19 meV per formula unit at most."], "starting_state": {"r²SCAN+rVV10": {"a_A": 3.188, "c_A": 5.141, "c_over_a": 1.613, "mean_u": 0.3791, "least_and_most_buckling_of_a_column_A": [0.58, 0.86], "volume_per_cation_site_A3": 22.62, "by_element": {"Zn": {"coordination": 3.9, "bond_A": 1.963, "bader_charge_e": 1.29}, "Li": {"coordination": 3.9, "bond_A": 1.946, "bader_charge_e": 0.89}, "B": {"coordination": 4.0, "bond_A": 1.518, "bader_charge_e": 2.42}, "O": {"coordination": 3.5, "bond_A": 1.882, "bader_charge_e": -1.32}}}, "gap_eV": {"r²SCAN+rVV10": 1.26, "HSE06": 2.59}}, "uniform_reversal": {"by the layered hexagonal structure": {"motion": "Each buckled layer flattens, and buckles the other way.", "barrier_meV_per_formula_unit": {"r²SCAN+rVV10": 120.7, "r²SCAN": 126.8, "PBEsol": 132.5, "LDA": 139.3, "HSE06": 136.1}, "polarisation_uC_per_cm2": {"r²SCAN+rVV10": 87.8, "r²SCAN": 87.2, "PBEsol": 88.0, "LDA": 90.7}, "steepest_slope_as_a_field_there_and_back_MV_per_cm": {"r²SCAN+rVV10": [21.0, 20.2], "r²SCAN": [22.0, 21.0], "PBEsol": [22.5, 21.3], "LDA": [23.4, 22.4]}, "reversed_state's_energy_meV_per_formula_unit": {"r²SCAN+rVV10": -2.3, "r²SCAN": -2.1, "PBEsol": -1.8, "LDA": -2.3}, "r²SCAN+rVV10": {"anions'_mean_travel_against_the_cations_A": 1.242, "effective_charge_of_an_anion_over_that_travel_e": -2.0, "images": {"charge_switched_uC_per_cm2": [0.0, 6.1, 13.7, 24.5, 40.6, 60.0, 77.4, 106.8, 132.7, 150.6, 162.0, 169.7, 175.7], "energy_meV_per_formula_unit": [0.0, 7.8, 29.0, 60.1, 95.7, 117.3, 121.1, 116.4, 93.7, 57.3, 26.2, 5.3, -2.3], "largest_force_left_eV_per_A": 0.04}}, "top": {"r²SCAN+rVV10": {"a_A": 3.349, "c_A": 4.546, "c_over_a": 1.358, "mean_u": 0.4861, "least_and_most_buckling_of_a_column_A": [0.06, 0.09], "volume_per_cation_site_A3": 22.08, "by_element": {"Zn": {"coordination": 4.1, "bond_A": 1.997, "bader_charge_e": 1.31}, "Li": {"coordination": 3.6, "bond_A": 1.942, "bader_charge_e": 0.89}, "B": {"coordination": 3.0, "bond_A": 1.422, "bader_charge_e": 2.41}, "O": {"coordination": 3.7, "bond_A": 1.916, "bader_charge_e": -1.34}}}, "gap_eV": {"r²SCAN+rVV10": 1.45, "HSE06": 2.72}}}}, "lowest_free_path_found": {"search": "PET-MAD relaxed 10 paths, towards 1 reversed state. The one that was kept, by its r²SCAN+rVV10 top, began as the route by the layered hexagonal structure, taken by single columns. It has 22 high summits in PET-MAD, of which r²SCAN+rVV10 refined 2.", "barrier_meV_per_formula_unit": {"r²SCAN+rVV10": 61.5, "r²SCAN": 57.0, "PBEsol": 55.3, "LDA": 62.0, "HSE06": 51.2}, "r²SCAN+rVV10": {"barrier_eV_per_cell": 2.95, "barrier_over_the_lowest_uniform_one": 0.51, "columns_at_the_top": {"under a fifth of the way": 9, "on their way": 1, "over four fifths of the way": 14}}, "top": {"r²SCAN+rVV10": {"a_A": 3.212, "c_A": 5.156, "c_over_a": 1.605, "mean_u": 0.5234, "least_and_most_buckling_of_a_column_A": [-0.86, 0.64], "volume_per_cation_site_A3": 23.04, "by_element": {"Zn": {"coordination": 3.9, "bond_A": 1.961, "bader_charge_e": 1.29}, "Li": {"coordination": 3.7, "bond_A": 1.913, "bader_charge_e": 0.89}, "B": {"coordination": 4.0, "bond_A": 1.517, "bader_charge_e": 2.42}, "O": {"coordination": 3.5, "bond_A": 1.88, "bader_charge_e": -1.32}}}, "gap_eV": {"r²SCAN+rVV10": 1.3, "HSE06": 2.64}}}, "changes": {"from": "ZnO, stress-free", "the barrier to uniform reversal by the layered hexagonal structure, in meV per formula unit": {"r²SCAN+rVV10": 13.1, "r²SCAN": 8.0, "PBEsol": 10.8, "LDA": 14.9, "HSE06": 4.9, "methods_agree_on_the_sign": "yes"}, "the barrier on the lowest free path found, in meV per formula unit": {"r²SCAN+rVV10": -5.4, "r²SCAN": -4.9, "PBEsol": -4.5, "LDA": -5.2, "HSE06": -4.5, "methods_agree_on_the_sign": "yes"}, "the polarisation that reverses by the layered hexagonal structure, in μC/cm²": {"r²SCAN+rVV10": 2.4, "r²SCAN": 2.3, "PBEsol": 2.4, "LDA": 2.4, "methods_agree_on_the_sign": "yes"}}, "r²SCAN+rVV10_structure_at_the_top_by_the_layered_hexagonal_structure": {"cell_A": [[10.047, 0.0, 0.0], [0.0, 11.601, 0.0], [0.0, 0.0, 9.093]], "fractional_positions": {"Zn": "0.0001 0.9986 0.9771; 0.1681 0.2469 0.9766; 0.9973 0.1670 0.2258; 0.1754 0.4169 0.2183; 0.0006 0.9985 0.4704; 0.1743 0.2520 0.4690; 0.0020 0.1674 0.7211; 0.1748 0.4182 0.7257; 0.0016 0.4990 0.9797; 0.1673 0.7534 0.9809; 0.9959 0.6661 0.2246; 0.1713 0.9191 0.2378; 0.0034 0.5012 0.4660; 0.1714 0.7430 0.4679; 0.0027 0.6648 0.7237; 0.1687 0.9161 0.7093; 0.3327 0.9998 0.9710; 0.4996 0.2513 0.9696; 0.3408 0.1639 0.2358; 0.5034 0.4294 0.2106; 0.4922 0.2628 0.4817; 0.3362 0.1664 0.7119; 0.3369 0.4977 0.9624; 0.5062 0.7505 0.9619; 0.3457 0.6632 0.2123; 0.5007 0.9109 0.2287; 0.4952 0.7402 0.4810; 0.3316 0.6623 0.7362; 0.4965 0.9181 0.7157; 0.6649 0.0017 0.9770; 0.8326 0.2518 0.9750; 0.6635 0.1707 0.2286; 0.8247 0.4268 0.2258; 0.6580 0.9995 0.4693; 0.8313 0.2515 0.4719; 0.6624 0.1698 0.7188; 0.8351 0.4167 0.7202; 0.6672 0.5019 0.9508; 0.8287 0.7475 0.9663; 0.8256 0.9107 0.2240; 0.6493 0.4972 0.4944; 0.8281 0.7494 0.4812; 0.6660 0.6647 0.7155; 0.8324 0.9193 0.7246", "Li": "0.3348 0.9978 0.4752; 0.4978 0.4156 0.7450", "B": "0.3370 0.5024 0.4737; 0.6646 0.6640 0.2253", "O": "0.9976 0.9956 0.2200; 0.1682 0.2510 0.2297; 0.0000 0.1698 0.4635; 0.2146 0.4419 0.4677; 0.9983 0.0005 0.7145; 0.1668 0.2527 0.7026; 0.0002 0.1663 0.9702; 0.1612 0.4132 0.9627; 0.0047 0.4957 0.2341; 0.1763 0.7477 0.2291; 0.9951 0.6702 0.4494; 0.1686 0.9123 0.4720; 0.0032 0.4990 0.6984; 0.1677 0.7453 0.7069; 0.9992 0.6668 0.9858; 0.1635 0.9154 0.9618; 0.3361 0.9980 0.2041; 0.5027 0.2625 0.2299; 0.3368 0.1636 0.4655; 0.4594 0.4430 0.4580; 0.3337 0.0007 0.7293; 0.4987 0.2565 0.7086; 0.3345 0.1695 0.9691; 0.5095 0.4157 0.9783; 0.3330 0.5014 0.1823; 0.5408 0.7240 0.2201; 0.3367 0.6256 0.4612; 0.4952 0.9050 0.4543; 0.3389 0.4999 0.7345; 0.4925 0.7513 0.7103; 0.3359 0.6741 0.9734; 0.5026 0.9134 0.9770; 0.6640 0.0034 0.2194; 0.8304 0.2564 0.2143; 0.6622 0.1699 0.4698; 0.8224 0.4204 0.4561; 0.6652 0.9992 0.7139; 0.8348 0.2509 0.7194; 0.6659 0.1673 0.9644; 0.8339 0.4214 0.9766; 0.6649 0.5421 0.2180; 0.7861 0.7261 0.2158; 0.6652 0.6633 0.4856; 0.8295 0.9147 0.4556; 0.6652 0.4922 0.7145; 0.8406 0.7520 0.7185; 0.6666 0.6661 0.9362; 0.8318 0.9134 0.9799"}}, "run_times": ["one route's r²SCAN+rVV10 relaxations and elastic bands in our DFT code, with starts and steps from PET-MAD (96 atoms): 589 s on 8 vCPUs (AMD EPYC 9755).", "a search for paths with PET-MAD, and its r²SCAN+rVV10 saddles in our DFT code, 2 runs (96 atoms): 1,561 to 5,228 s each on 16 vCPUs (Intel Xeon 6975P-C).", "r²SCAN+rVV10 single points in our DFT code, with a search for lower electronic states and Bader charges (96 atoms): 528 s on 8 vCPUs (AMD EPYC 9755).", "the phases, bands and saddle relaxed again in r²SCAN, in our DFT code, with steps from PET-MAD (96 atoms): 643 s on 8 vCPUs (AMD EPYC 9755).", "r²SCAN single points in our DFT code, with a search for lower electronic states (96 atoms): 147 s on 8 vCPUs (AMD EPYC 9755).", "the phases, bands and saddle relaxed again in PBEsol, in our DFT code, with steps from PET-MAD (96 atoms): 382 s on 8 vCPUs (AMD EPYC 9755).", "PBEsol single points in our DFT code, with a search for lower electronic states (96 atoms): 99 s on 8 vCPUs (AMD EPYC 9755).", "the phases, bands and saddle relaxed again in LDA, in our DFT code, with steps from PET-MAD (96 atoms): 377 s on 8 vCPUs (AMD EPYC 9755).", "LDA single points in our DFT code, with a search for lower electronic states (96 atoms): 91 s on 8 vCPUs (AMD EPYC 9755).", "HSE06 single points in our DFT code, with a search for lower electronic states (96 atoms): 40 s on one H100.", "r²SCAN+rVV10 single points in our DFT code, with a search for lower electronic states and Berry phases (96 atoms): 198 s on 8 vCPUs (AMD EPYC 9755).", "r²SCAN single points in our DFT code, with a search for lower electronic states and Berry phases (96 atoms): 260 s on 8 vCPUs (AMD EPYC 9755).", "PBEsol single points in our DFT code, with a search for lower electronic states and Berry phases (96 atoms): 196 s on 8 vCPUs (AMD EPYC 9755).", "LDA single points in our DFT code, with a search for lower electronic states and Berry phases (96 atoms): 151 s on 8 vCPUs (AMD EPYC 9755)."]}